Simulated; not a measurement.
{"formula": "Cs2Ba3(P2O7)2", "space_group": "P2_12_12_1", "property": "the gap in a hybrid whose exact exchange follows the crystal's screening at every distance", "method": {"name": "a range-separated dielectric-dependent hybrid, starting from the crystal as relaxed in r²SCAN", "program": "dft", "run_in": "DD-RSH-CAM with r²SCAN's spin–orbit coupling", "in_general": "DD-RSH-CAM (Chen et al., 2018, Phys. Rev. Materials 2, 073803) has full exact exchange at short range, and at long range a share 1/ε∞, by r²SCAN. Elements beyond Ni bring spin–orbit coupling, except beside some lanthanides. Zero-point motion is omitted. On 37 semiconductors without O or Cu, at measured cells, its mean error was 0.16 eV, and plain HSE06's 0.22. Many oxides' gaps are 0.5 to 1 eV too wide. The DFT code gives the permittivity, the screening and the levels. Our own scripts fit the range, and find the band edges, taking levels between the k-mesh's points from a like hybrid of shorter range."}, "notes": ["The DFT code calculated the crystal as relaxed in r²SCAN, with no atom moved, and made its orbitals self-consistent in the dielectric-dependent hybrid DD-RSH-CAM. Here its share of exact exchange falls from 100% at short range to 38.6% at long range, and the rest is PBE's. The share is half way down when two electrons are 0.36 Å apart."], "caution": "Some of these results are doubtful; see the notes after them.", "structure": {"cell": {"a": 9.017, "b": 9.641, "c": 18.807}, "sites": [["Cs", "4a", 0.0825, 0.1936, 0.127], ["Cs", "4a", 0.2288, 0.6663, 0.8285], ["Ba", "4a", 0.0644, 0.0309, 0.508], ["Ba", "4a", 0.0842, 0.1464, 0.8854], ["Ba", "4a", 0.2501, 0.6671, 0.1631], ["P", "4a", 0.0197, 0.8731, 0.0109], ["P", "4a", 0.1058, 0.9564, 0.714], ["P", "4a", 0.1195, 0.9558, 0.2951], ["P", "4a", 0.2153, 0.5902, 0.4936], ["O", "4a", 0.0034, 0.4832, 0.7254], ["O", "4a", 0.0318, 0.3076, 0.5585], ["O", "4a", 0.0361, 0.4877, 0.2299], ["O", "4a", 0.0463, 0.7649, 0.0681], ["O", "4a", 0.0886, 0.8145, 0.6809], ["O", "4a", 0.1139, 0.0735, 0.6598], ["O", "4a", 0.1162, 0.7156, 0.5045], ["O", "4a", 0.1173, 0.4655, 0.458], ["O", "4a", 0.1475, 0.9936, 0.3728], ["O", "4a", 0.1451, 0.9767, 0.0012], ["O", "4a", 0.1661, 0.3898, 0.9369], ["O", "4a", 0.1761, 0.8095, 0.2803], ["O", "4a", 0.2202, 0.4657, 0.0626], ["O", "4a", 0.2284, 0.0584, 0.2499]], "relaxed_in": "r²SCAN", "starting_structure": "a measured one from the Crystallography Open Database"}, "values": {"band_gap_by_DD-RSH-CAM_in_eV": 9.24, "excess_of_the_least_direct_gap_over_the_band_gap_by_DD-RSH-CAM_in_eV": null, "electronic_permittivity_by_r²SCAN": 2.59, "inverse_range_of_the_screening_in_Å⁻¹": 1.34}, "notes_on_the_results": {"notes": ["The share at long range is the inverse of the electronic permittivity, which by perturbation theory in r²SCAN is 2.59, the mean of the principal values 2.59, 2.59 and 2.60.", "The inverse range, μ = 1.34 Å⁻¹, is fitted to the screening, as calculated at 3726 wavevectors in the random-phase approximation on r²SCAN's bands.", "Band gap in DD-RSH-CAM, with r²SCAN's change from spin–orbit coupling: 9.24 eV. Without the coupling the band gap is 9.24 eV, direct, at Γ.", "The hybrid's own run with the coupling didn't finish, so the change that the coupling makes is r²SCAN's. Where that change is large, the gap may be up to 0.2 eV too wide. Whether it is direct with the coupling isn't known."], "on_the_method": {"caveats": ["The hybrid's own run with the coupling didn't finish, so the change that the coupling makes is r²SCAN's. Where that change is large, the gap may be up to 0.2 eV too wide."]}}, "run_times": {"this_calculation": ["r²SCAN DFPT permittivity and Born charges with their ground state (92 atoms, 8 k-points, further k-points of its own for the field's response): 5.3 min on 16 vCPUs (Intel Xeon).", "RPA@r²SCAN dielectric matrix at one q-point with its ground state (92 atoms, 1 k-point, 6,820 empty bands, 100 eV screening cutoff): 13 min on 16 vCPUs (AMD EPYC).", "DD-RSH-CAM single point (92 atoms, 4 k-points): 11 min on 32 vCPUs (Intel Xeon).", "DD-RSH-CAM's screened stand-in single point with band energies (92 atoms, 4 k-points, bands at 1 k-point): 99 min on 32 vCPUs (Intel Xeon).", "r²SCAN+SOC single point with band energies (92 atoms, 4 k-points, with a search for the band edges over many further k-points): 13 min on 16 vCPUs (Intel Xeon).", "The DFT code, check of an input that wasn't run, unfinished: 67 s on 32 vCPUs (AMD EPYC).", "Together these used 67 vCPU-hours."]}}